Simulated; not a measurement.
{"formula": "CaRu(PO4)2", "space_group": "C2/m", "property": "magnetic ordering temperature, exchange couplings and magnons", "method": {"name": "r²SCAN fit to collinear orders' energies, with a classical Monte Carlo", "program": "The DFT code and UppASD 6.0.2", "known_error": "On insulators in our tests, it came within a quarter of the measured ordering temperature for 8 of 17, and was mostly too high."}, "notes": ["These values belong to the calculated collinear order, which may well not be the real one, and another order would have others.", "The couplings are from the energies of collinear orders, with the relaxed crystal held. 10 runs were made, in cells of up to 24 atoms. The k-meshes have 64 to 72 points.", "They are fitted to E = −Σ J e·e over pairs of unit vectors, so a positive J favours parallel spins. There are 5 couplings, out to 8.8 Å, which take in those of longer bonds. The fit has no separate term for 2 bonds within that reach, the shortest at 7.90 Å, so their couplings are either missing or taken in by others. They have as many terms as there are energies, so nothing tests the fit.", "The model leaves out anisotropy, which can hold a collinear order against a small gain.", "The Curie–Weiss temperature is much rougher than an ordering temperature, and can have the wrong sign where couplings compete.", "A coupling's neighbours are the number of such pairs that an atom of its first site has, on average.", "With the same couplings, quantum spins S would have mean-field and Curie–Weiss temperatures (S + 1)/S times as large as these classical ones.", "The remaining notes are on the crystal's structure and ground state.", "r²SCAN can choose the wrong magnetic order, or give one to a crystal that really has none."], "caution": "Some of these results are doubtful; see the notes after them.", "values": {"neel_temperature_K": null, "mean_field_temperature_K": null, "curie_weiss_temperature_K": -56, "model_keeps_the_order": false, "magnon_bandwidth_meV": null, "mean_spins_with_what_they_induce_μB": {"Ru": 2.0}, "chief_couplings": [{"pair": "Ru–Ru", "distance_Å": 4.74, "neighbours": 4, "spins": "half opposed", "J_meV": -2.1}, {"pair": "Ru–Ru", "distance_Å": 5.25, "neighbours": 2, "spins": "opposed", "J_meV": -2.98}, {"pair": "Ru–Ru", "distance_Å": 7.04, "neighbours": 2, "spins": "parallel", "J_meV": 0.0}, {"pair": "Ru–Ru", "distance_Å": 8.36, "neighbours": 4, "spins": "half opposed", "J_meV": 0.0}, {"pair": "Ru–Ru", "distance_Å": 8.78, "neighbours": 4, "spins": "opposed", "J_meV": -0.01}]}, "structure": {"cell": {"a": 7.902, "b": 5.249, "c": 7.035, "beta": 92.2}, "sites": [["Ca", "2a", 0, 0, 0], ["Ru", "2c", 0, 0, 0.5], ["P", "4i", 0.3627, 0, 0.722], ["O", "4i", 0.243, 0, 0.5436], ["O", "4i", 0.2828, 0, 0.9115], ["O", "8j", 0.0243, 0.2564, 0.2899]], "relaxed_in": "r²SCAN", "starting_structure": "a calculated one from the Open Quantum Materials Database"}, "ground_state": {"method": "r²SCAN", "program": "dft", "energy_above_hull_meV_per_atom": 17, "magnetic_order": "antiferromagnetic"}, "notes_on_the_results": {"notes": ["All of one atom's couplings add up to: Ru +5.99 meV. In such a sum each counts as positive where it favours this order. In the model, parallel spins lie 10 meV per spin above this order, with the structure held.", "Cooled in UppASD, the model ends in a spiral or canted state, 0.74 meV per spin below this order. That gain is 19.7% of the cooled state's energy. In that state the Ru–Ru pairs at 4.74 Å that are parallel in this order have a mean cosine of −0.35, and the Ru–Ru pairs at 4.74 Å that are opposed in this order have a mean cosine of −0.35.", "In a classical Monte Carlo (UppASD) the cooled state orders at 8.9 K, against 29 K in mean field. Since that state isn't the collinear order that was calculated, neither of its temperatures is given as a value. In one direction its order has next to no stiffness, since its layers or chains are hardly coupled or since couplings cancel, and a lone layer or chain of such spins never quite orders. So the Monte Carlo's figure is only an estimate: the temperature at which the order spreads across the finite sample that was simulated, or across one of its layers. Whether and where the real crystal orders would depend on its anisotropy and on quantum fluctuations, which are left out.", "The remaining notes are on the crystal's structure and ground state.", "Without a U, the gap in r²SCAN of a compound with moments on an open d shell can be several times too narrow.", "The ground state leaves out spin–orbit coupling, which is strong on Ru, and can change or remove the moments, and with them the order and any gap."]}, "run_times": {"this_property": ["r²SCAN single point, 10 runs (24 atoms, spin-polarised): from 9 s to 18 s (both of those: 72 k-points) on 16 vCPUs (AMD EPYC), summing to 2.0 min.", "UppASD, classical Heisenberg Monte Carlo temperature scan with the model's ground state (2 spins and 16 couplings per cell, supercells of some thousands of spins): 61 s on 16 vCPUs (AMD EPYC).", "Together these used 49 vCPU-minutes."]}}